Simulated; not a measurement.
{"formula": "VFeCoAl", "space_group": "F-43m", "property": "relaxed structure and formation energy", "method": {"name": "r²SCAN", "program": "dft", "known_error": "On magnetic metals in our tests, it missed measured formation enthalpies by 0.08 eV per atom and volumes by 2% on average. Its competing phases and elements may have used one too. Put on one zero, their energies agreed within 0.13 meV per atom in nine of ten, but about one magnetic run in fifty ended in another state."}, "notes": ["A learned potential took the relaxation's first steps, and DFT finished it. No distortion of lower symmetry was looked for, except any that an order of spins or orbitals brings, so the crystal may be unstable against one.", "The hull is built from a list of measured and predicted phases of these elements, in the same method. Most of those were relaxed by a learned potential and then loosely by DFT, which in a few left the potential's cell as it was.", "In our tests the cohesive energies of 22 transition metals missed by 0.4 eV per atom on average, and a compound carries its elements' errors in proportion.", "The states at the Fermi level are averaged over about 0.1 eV.", "Our list of phases has no other structure of this formula, so none was compared.", "The relaxed crystal is itself among the listed phases, one from the Materials Project.", "r²SCAN puts the magnetic metals Cr, Fe and Co too low in energy beside many of their compounds, so one that has been made can seem unstable, most of all where that element is among its competing phases. In our tests, the formation energies of CoSb, Co₂P, Zr₂Co, HfCo₂, FeGe, FeSi and Cr₃Si lay about 0.1 to 0.2 eV per atom above measured ones, but those of Pt's alloys with Cr or Fe (CrPt₃, FePt, FePt₃ and Fe₃Pt) lay about as far below.", "r²SCAN can give a metal moments that are too large, or that the real one lacks, and can choose the wrong order."], "caution": "Some of these results are doubtful; see the notes after them.", "structure": {"cell": {"a": 5.732}, "sites": [["V", "4a", 0, 0, 0], ["Fe", "4c", 0.25, 0.25, 0.25], ["Co", "4d", 0.75, 0.75, 0.75], ["Al", "4b", 0.5, 0.5, 0.5]], "relaxed_in": "r²SCAN", "before_relaxation": {"source": "a calculated one from the Materials Project", "space_group": "F-43m", "cell": {"a": 5.731}, "sites": [["V", "4a", 0, 0, 0], ["Fe", "4c", 0.25, 0.25, 0.25], ["Co", "4d", 0.75, 0.75, 0.75], ["Al", "4b", 0.5, 0.5, 0.5]]}}, "values": {"formation_energy_eV_per_atom": -0.341, "energy_above_hull_meV_per_atom": 11, "cohesive_energy_eV_per_atom": 4.75, "band_gap_eV": 0.0, "states_at_fermi_level_per_eV_per_atom": 0.35, "unenhanced_sommerfeld_coefficient_mJ_per_K2_per_mol_of_atoms": 0.82, "density_g_per_cm3": 6.8, "volume_Å3_per_atom": 11.77, "magnetic_order": "antiferromagnetic", "kind_of_order_is_decided_in_this_method": true, "net_moment_μB_per_formula_unit": 0.0, "dimensions_of_bonding": 3, "is_polar": false, "nearest_neighbours_Å": {"Fe–Al": 2.48, "V–Co": 2.48, "V–Fe": 2.48}, "neighbours": {"V": "4 Fe at 2.48 Å, 4 Co at 2.48 Å and 6 Al at 2.87 Å", "Fe": "4 V at 2.48 Å, 4 Al at 2.48 Å and 6 Co at 2.87 Å", "Co": "4 V at 2.48 Å, 4 Al at 2.48 Å and 6 Fe at 2.87 Å", "Al": "4 Fe at 2.48 Å, 4 Co at 2.48 Å and 6 V at 2.87 Å"}, "lowest_mixture_of_other_formulas": [{"formula": "Co2VAl", "space_group": "Fm-3m", "share_of_atoms": 0.5, "formation_energy_eV_per_atom": -0.439, "structure_is_from": "the Materials Project"}, {"formula": "Fe2VAl", "space_group": "Fm-3m", "share_of_atoms": 0.5, "formation_energy_eV_per_atom": -0.264, "structure_is_from": "the Materials Project"}], "energy_above_that_mixture_meV_per_atom": 11}, "notes_on_the_results": {"notes": ["The formation energy is relative to bcc V, ferromagnetic bcc Fe, ferromagnetic fcc Co (lower in r²SCAN than its usual form) and fcc Al.", "In its magnetic order, a distortion strains the crystal by up to 2.2%, which is averaged out in the structure that is given."]}, "run_times": {"relaxation_and_ground_state": ["r²SCAN single point, 13 runs: from 3 s (4 atoms, 1,024 k-points, spin-polarised, light settings) to 27 s (8 atoms, 512 k-points, spin-polarised, light settings) on 4 vCPUs, summing to 2.5 min.", "r²SCAN single point, 2 runs (8 atoms, 864 k-points, spin-polarised): 3 s each on one H100 GPU.", "r²SCAN relaxation, 4 runs (spin-polarised): from 13 s (4 atoms, 9×9×9 k-mesh, 4 steps) to 39 s (8 atoms, 392 k-points, 5 steps) on 4 vCPUs, summing to 1.7 min.", "r²SCAN single point, 4 runs (4 atoms, 1,024 k-points, spin-polarised, light settings): 9 to 84 s each on 4 vCPUs, summing to 2.1 min.", "r²SCAN single point (8 atoms, 512 k-points, spin-polarised, light settings): 29 s on one H100 GPU.", "r²SCAN single point with band energies (8 atoms, 864 k-points, bands at 205 k-points, spin-polarised): 4 s on one H100 GPU.", "Together these used 26 vCPU-minutes and 40 s of an H100."]}}